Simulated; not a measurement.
{"material": "La₀.₅Y₀.₅LuO₃/SrHfO₃ on BaSnO₃(001)", "family": "junctions of perovskite oxides", "design": {"substrate": "BaSnO3", "face": "001", "first": "La0.5Y0.5LuO3", "second": "SrHfO3"}, "junction": "La₀.₅Y₀.₅LuO₃/SrHfO₃ on BaSnO₃(001)", "structure": "perovskite", "substrate": "BaSnO₃", "face": "(001)", "method": {"program": "dft", "version": "0.2.0 for most permittivities and relaxations of superlattices", "settings": "PAW at 520 eV. Each layer is relaxed in r²SCAN as a strained bulk crystal. Its band edges are those of a dielectric-dependent hybrid, which is PBE0 with its share of exact exchange set once to the inverse of the layer's electronic permittivity in r²SCAN. r²SCAN adds the shifts from a finer k-mesh and from spin–orbit coupling. The potentials at the atoms of an r²SCAN superlattice line up the two layers, whose middles are held while the interfaces relax, and the barriers are the mean of its two interfaces'."}, "check_against_measurements": {"summary": "The barrier for holes was compared with five measured junctions (Schafranek et al., 2011; Treske et al., 2015; Baniecki et al., 2017; Kim et al., 2019; Hoffmann et al., 2026), which are too few for a verdict. Two of the five are photoemission values that their authors think 0.3 and 0.4 eV too small, and two more junctions were left out since laboratories disagree. Its mean error was 0.58 eV in a value, more than the measured values' mean size of 0.34 eV, and 0.43 eV in a change between two junctions, which beats predicting no change (0.73 eV) only through one of the five. Two barriers calculated as 1.1 eV were measured as 0.16 and 0.30 eV, and one calculated as −0.54 eV as 0.15 eV. HSE06, which hadn't been chosen beforehand, did better on the same five, with 0.37 eV in a value and 0.16 eV in a change. The barrier for electrons did worse than predicting no change, with a mean error of 1.2 eV on six junctions, whose values were derived from valence offsets and gaps, or from tunnelling fits that their authors call underestimates (Kim et al., 2017 and 2019; Cho et al., 2021). Alloys and the gaps are unchecked.", "properties": {"barrier for holes": {"bar": "missed, with too few cases, an error in a change of 0.43 eV, against a bar of 0.35 and 0.73 for predicting no change, and an error in a value of 0.58 eV, against a bar of 0.17", "least_change_taken_as_resolved": "0.75 eV"}}, "failed": {"barrier for electrons": "an error in a change of 0.83 eV, against a bar of 0.13 and 0.27 for predicting no change"}}, "warnings": "An alloy is one small ordered cell, the interfaces are undoped, and the atoms don't vibrate. Whether a layer could be grown, or would relax its strain, separate or take another structure, is untested. Each bulk layer keeps a centre of inversion, so a ferroelectric is calculated unpolarised. The superlattice's free planes can polarise. In five junctions with a titanate, barring their moves in the plane changed the r²SCAN line-up by up to 0.05 eV. Relaxed in the DFT code's r²SCAN, eleven alloys' lattice constants lay from 0.1% below to 0.8% above the interpolated ones, so an alloy's strains can be out by that much. Two B cations in equal amounts are in rock-salt order, whose gap may be far from a random alloy's. The layers share an AO plane at one interface and a BO₂ plane at the other, and the barriers are the mean of the two. Those planes leave no charge even where the cations' valences differ, so any electron gas is left out.", "definitions": "The barrier for electrons is the second layer's conduction edge less the first's, and that for holes is the first's valence edge less the second's. Of the four methods, the last is the result, and the only one that the check against measurements speaks of. The substrate only sets the lattice in the plane. Strain is positive under tension, against a lattice that in an alloy is interpolated linearly between calculated ones.", "barriers_from_the_first_layer_into_the_second_eV": {"r²SCAN": {"electrons": -0.854, "holes": 0.905}, "HSE06": {"electrons": -0.907, "holes": 0.685}, "dielectric-dependent hybrid": {"electrons": -0.848, "holes": 0.763}, "that hybrid with spin–orbit coupling": {"electrons": -0.912, "holes": 0.877}}, "calculated_alignment": "staggered (type II)", "layers": [{"material": "La₀.₅Y₀.₅LuO₃", "is_an_ordered_model_of_an_alloy": true, "strains_along_the_cell_vectors_in_the_plane_percent": [0.14, 0.14], "principal_strains_in_the_plane_percent": [0.14, 0.14], "strain_along_the_growth_percent": 0.33, "mean_bonds_A": {"Lu–O": 2.212}, "warning": "The spin–orbit shift of a valence edge with Lu 4f in it is r²SCAN's, and is too large. In LaLuO₃ the DFT code gives 0.21 eV in r²SCAN, and 0.04 eV in the hybrid itself.", "mean_B_O_B_angles_degrees": {"in the plane": 139.8, "across the plane": 135.4}, "electronic_permittivity_r2scan": 4.25, "share_of_exact_exchange": 0.235, "orbitals_of_the_edges_r2scan": {"valence": {"O 2p": 0.755, "Lu 5p": 0.006, "Lu 4f": 0.237}, "conduction": {"O 2s": 0.005, "O 2p": 0.047, "Lu 5d": 0.272, "La 5d": 0.175, "La 4f": 0.411, "Y 4d": 0.088}}, "gap_eV": {"r²SCAN": 4.698, "HSE06": 6.02, "dielectric-dependent hybrid": 6.598, "that hybrid with spin–orbit coupling": 6.418}, "structure_before_relaxing_A": {"symbols": ["O", "O", "O", "O", "O", "O", "O", "O", "O", "O", "O", "O", "Lu", "Lu", "Lu", "Lu", "La", "Y", "La", "Y"], "cell": [[5.842, 0.0, 0.0], [0.0, 5.842, 0.0], [0.0, 0.0, 8.244219]], "positions": [[1.31445, 1.60655, -0.206094], [4.23545, 1.31445, 0.206094], [1.60655, 4.52755, -0.206094], [4.52755, 4.23545, 0.206094], [0.292117, 0.0, 2.061055], [2.628883, 2.921, 2.061055], [1.31445, 1.60655, 4.328203], [4.23545, 1.31445, 3.916016], [1.60655, 4.52755, 4.328203], [4.52755, 4.23545, 3.916016], [-0.292117, 0.0, 6.183164], [3.213117, 2.921, 6.183164], [0.0, 0.0, 0.0], [2.921, 2.921, 0.0], [0.0, 0.0, 4.122109], [2.921, 2.921, 4.122109], [2.921, 0.0, 2.061055], [0.0, 2.921, 2.061055], [2.921, 0.0, 6.183164], [0.0, 2.921, 6.183164]]}, "structure_after_relaxing_A": {"symbols": ["O", "O", "O", "O", "O", "O", "O", "O", "O", "O", "O", "O", "Lu", "Lu", "Lu", "Lu", "La", "Y", "La", "Y"], "cell": [[5.842, 0.0, 0.0], [0.0, 5.842, 0.0], [0.0, 0.0, 8.278421]], "positions": [[1.094545, 1.835218, 7.670144], [4.037148, 1.118201, 0.5179], [1.804852, 4.723799, 7.760521], [4.747455, 4.006782, 0.608278], [0.679926, 0.441147, 2.069605], [2.079853, 3.206175, 2.069605], [1.094545, 1.835218, 4.747488], [4.037148, 1.118201, 3.62131], [1.804852, 4.723799, 4.657111], [4.747455, 4.006782, 3.530933], [5.162074, -0.441147, 6.208816], [3.762147, 2.635825, 6.208816], [0.0, 0.0, 0.0], [2.921, 2.921, 0.0], [0.0, 0.0, 4.139211], [2.921, 2.921, 4.139211], [2.973035, -0.281635, 2.069605], [-0.08434, 2.645041, 2.069605], [2.868965, 0.281635, 6.208816], [0.08434, 3.196959, 6.208816]]}}, {"material": "SrHfO₃", "is_an_ordered_model_of_an_alloy": false, "strains_along_the_cell_vectors_in_the_plane_percent": [1.07, 1.07], "principal_strains_in_the_plane_percent": [1.07, 1.07], "strain_along_the_growth_percent": -0.73, "mean_bonds_A": {"Hf–O": 2.091}, "mean_B_O_B_angles_degrees": {"in the plane": 159.4, "across the plane": 156.1}, "electronic_permittivity_r2scan": 4.08, "share_of_exact_exchange": 0.245, "orbitals_of_the_edges_r2scan": {"valence": {"O 2p": 0.98, "Hf 5p": 0.008, "Hf 4f": 0.009}, "conduction": {"O 2p": 0.017, "Hf 5d": 0.964, "Sr 5s": 0.013}}, "gap_eV": {"r²SCAN": 4.749, "HSE06": 5.799, "dielectric-dependent hybrid": 6.513, "that hybrid with spin–orbit coupling": 6.383}, "structure_before_relaxing_A": {"symbols": ["O", "O", "O", "O", "O", "O", "O", "O", "O", "O", "O", "O", "Hf", "Hf", "Hf", "Hf", "Sr", "Sr", "Sr", "Sr"], "cell": [[5.842, 0.0, 0.0], [0.0, 5.842, 0.0], [0.0, 0.0, 8.12184]], "positions": [[1.31445, 1.60655, -0.20305], [4.23545, 1.31445, 0.20305], [1.60655, 4.52755, -0.20305], [4.52755, 4.23545, 0.20305], [0.292094, 0.0, 2.03046], [2.628906, 2.921, 2.03046], [1.31445, 1.60655, 4.26397], [4.23545, 1.31445, 3.85787], [1.60655, 4.52755, 4.26397], [4.52755, 4.23545, 3.85787], [-0.292094, 0.0, 6.09138], [3.213094, 2.921, 6.09138], [0.0, 0.0, 0.0], [2.921, 2.921, 0.0], [0.0, 0.0, 4.06092], [2.921, 2.921, 4.06092], [2.921, 0.0, 2.03046], [0.0, 2.921, 2.03046], [2.921, 0.0, 6.09138], [0.0, 2.921, 6.09138]]}, "structure_after_relaxing_A": {"symbols": ["O", "O", "O", "O", "O", "O", "O", "O", "O", "O", "O", "O", "Hf", "Hf", "Hf", "Hf", "Sr", "Sr", "Sr", "Sr"], "cell": [[5.842, 0.0, 0.0], [0.0, 5.842, 0.0], [0.0, 0.0, 8.114506]], "positions": [[1.305568, 1.616589, 7.810839], [4.226568, 1.304411, 0.303667], [1.615432, 4.537589, 7.810839], [4.536432, 4.225411, 0.303667], [0.420708, 0.085064, 2.028626], [2.500292, 3.006064, 2.028626], [1.305568, 1.616589, 4.36092], [4.226568, 1.304411, 3.753586], [1.615432, 4.537589, 4.36092], [4.536432, 4.225411, 3.753586], [5.421292, -0.085064, 6.085879], [3.341708, 2.835936, 6.085879], [-0.0, 0.0, 0.0], [2.921, 2.921, 0.0], [0.0, 0.0, 4.057253], [2.921, 2.921, 4.057253], [2.95362, -0.138967, 2.028626], [-0.03262, 2.782033, 2.028626], [2.88838, 0.138967, 6.085879], [0.03262, 3.059967, 6.085879]]}}], "superlattice": {"thicknesses_A": {"La₀.₅Y₀.₅LuO₃": 22.8, "SrHfO₃": 26.4}, "atoms_held": [1, 3, 6, 8, 11, 14, 17, 20, 23, 26, 29, 31, 34, 36, 39, 42, 45, 48, 51, 53, 56, 59, 63, 66, 70, 73, 76, 79, 82, 85, 89, 92, 95, 98, 102, 105, 108, 111, 115, 118], "structure_before_relaxing_A": {"symbols": ["O", "O", "O", "O", "O", "O", "O", "O", "O", "O", "O", "O", "O", "O", "O", "O", "O", "O", "O", "O", "O", "O", "O", "O", "O", "O", "O", "O", "O", "O", "O", "O", "O", "Lu", "Lu", "Lu", "Lu", "Lu", "Lu", "Lu", "Lu", "Lu", "Lu", "Lu", "La", "La", "La", "Y", "Y", "Y", "La", "La", "Y", "Y", "Y", "O", "O", "O", "O", "O", "O", "O", "O", "O", "O", "O", "O", "O", "O", "O", "O", "O", "O", "O", "O", "O", "O", "O", "O", "O", "O", "O", "O", "O", "O", "O", "O", "O", "O", "O", "O", "O", "O", "O", "Hf", "Hf", "Hf", "Hf", "Hf", "Hf", "Hf", "Hf", "Hf", "Hf", "Hf", "Hf", "Hf", "Sr", "Sr", "Sr", "Sr", "Sr", "Sr", "Sr", "Sr", "Sr", "Sr", "Sr", "Sr", "Sr"], "cell": [[5.842, 0.0, 0.0], [0.0, 5.842, 0.0], [0.0, 0.0, 49.137802]], "positions": [[1.094545, 1.835218, 48.529525], [1.094545, 1.835218, 7.670144], [1.094545, 1.835218, 15.948565], [4.037148, 1.118201, 8.796321], [4.037148, 1.118201, 17.074742], [1.804852, 4.723799, 48.619902], [1.804852, 4.723799, 7.760521], [1.804852, 4.723799, 16.038942], [4.747455, 4.006782, 8.886699], [4.747455, 4.006782, 17.16512], [0.679926, 0.441147, 2.069605], [0.679926, 0.441147, 10.348026], [0.679926, 0.441147, 18.626447], [2.079853, 3.206175, 2.069605], [2.079853, 3.206175, 10.348026], [2.079853, 3.206175, 18.626447], [1.094545, 1.835218, 4.747488], [1.094545, 1.835218, 13.025909], [1.094545, 1.835218, 21.30433], [4.037148, 1.118201, 3.62131], [4.037148, 1.118201, 11.899731], [4.037148, 1.118201, 20.178152], [1.804852, 4.723799, 4.657111], [1.804852, 4.723799, 12.935532], [1.804852, 4.723799, 21.213953], [4.747455, 4.006782, 3.530933], [4.747455, 4.006782, 11.809354], [4.747455, 4.006782, 20.087775], [5.162074, 5.400853, 6.208816], [5.162074, 5.400853, 14.487237], [3.762147, 2.635825, 6.208816], [3.762147, 2.635825, 14.487237], [3.762147, 2.635825, 22.765658], [-0.0, -0.0, -0.0], [-0.0, -0.0, 8.278421], [-0.0, -0.0, 16.556842], [2.921, 2.921, 8.278421], [2.921, 2.921, 16.556842], [-0.0, -0.0, 4.139211], [-0.0, -0.0, 12.417632], [-0.0, -0.0, 20.696053], [2.921, 2.921, 4.139211], [2.921, 2.921, 12.417632], [2.921, 2.921, 20.696053], [2.973035, 5.560365, 2.069605], [2.973035, 5.560365, 10.348026], [2.973035, 5.560365, 18.626447], [5.75766, 2.645041, 2.069605], [5.75766, 2.645041, 10.348026], [5.75766, 2.645041, 18.626447], [2.868965, 0.281635, 6.208816], [2.868965, 0.281635, 14.487237], [0.08434, 3.196959, 6.208816], [0.08434, 3.196959, 14.487237], [0.08434, 3.196959, 22.765658], [1.305568, 1.616589, 24.490617], [1.305568, 1.616589, 32.605123], [1.305568, 1.616589, 40.719629], [4.226568, 1.304411, 25.097951], [4.226568, 1.304411, 33.212457], [4.226568, 1.304411, 41.326963], [4.226568, 1.304411, 0.303667], [1.615432, 4.537589, 24.490617], [1.615432, 4.537589, 32.605123], [1.615432, 4.537589, 40.719629], [4.536432, 4.225411, 25.097951], [4.536432, 4.225411, 33.212457], [4.536432, 4.225411, 41.326963], [4.536432, 4.225411, 0.303667], [0.420708, 0.085064, 26.82291], [0.420708, 0.085064, 34.937416], [0.420708, 0.085064, 43.051922], [2.500292, 3.006064, 26.82291], [2.500292, 3.006064, 34.937416], [2.500292, 3.006064, 43.051922], [1.305568, 1.616589, 29.155204], [1.305568, 1.616589, 37.26971], [1.305568, 1.616589, 45.384216], [4.226568, 1.304411, 28.54787], [4.226568, 1.304411, 36.662376], [4.226568, 1.304411, 44.776882], [1.615432, 4.537589, 29.155204], [1.615432, 4.537589, 37.26971], [1.615432, 4.537589, 45.384216], [4.536432, 4.225411, 28.54787], [4.536432, 4.225411, 36.662376], [4.536432, 4.225411, 44.776882], [5.421292, 5.756936, 22.765657], [5.421292, 5.756936, 30.880163], [5.421292, 5.756936, 38.994669], [5.421292, 5.756936, 47.109175], [3.341708, 2.835936, 30.880163], [3.341708, 2.835936, 38.994669], [3.341708, 2.835936, 47.109175], [-0.0, 0.0, 24.794284], [-0.0, 0.0, 32.90879], [-0.0, 0.0, 41.023296], [2.921, 2.921, 24.794284], [2.921, 2.921, 32.90879], [2.921, 2.921, 41.023296], [2.921, 2.921, 0.0], [-0.0, 0.0, 28.851537], [-0.0, 0.0, 36.966043], [-0.0, 0.0, 45.080549], [2.921, 2.921, 28.851537], [2.921, 2.921, 36.966043], [2.921, 2.921, 45.080549], [2.95362, 5.703033, 26.82291], [2.95362, 5.703033, 34.937416], [2.95362, 5.703033, 43.051922], [5.80938, 2.782033, 26.82291], [5.80938, 2.782033, 34.937416], [5.80938, 2.782033, 43.051922], [2.88838, 0.138967, 22.765657], [2.88838, 0.138967, 30.880163], [2.88838, 0.138967, 38.994669], [2.88838, 0.138967, 47.109175], [0.03262, 3.059967, 30.880163], [0.03262, 3.059967, 38.994669], [0.03262, 3.059967, 47.109175]]}, "structure_after_relaxing_A": {"symbols": ["O", "O", "O", "O", "O", "O", "O", "O", "O", "O", "O", "O", "O", "O", "O", "O", "O", "O", "O", "O", "O", "O", "O", "O", "O", "O", "O", "O", "O", "O", "O", "O", "O", "Lu", "Lu", "Lu", "Lu", "Lu", "Lu", "Lu", "Lu", "Lu", "Lu", "Lu", "La", "La", "La", "Y", "Y", "Y", "La", "La", "Y", "Y", "Y", "O", "O", "O", "O", "O", "O", "O", "O", "O", "O", "O", "O", "O", "O", "O", "O", "O", "O", "O", "O", "O", "O", "O", "O", "O", "O", "O", "O", "O", "O", "O", "O", "O", "O", "O", "O", "O", "O", "O", "Hf", "Hf", "Hf", "Hf", "Hf", "Hf", "Hf", "Hf", "Hf", "Hf", "Hf", "Hf", "Hf", "Sr", "Sr", "Sr", "Sr", "Sr", "Sr", "Sr", "Sr", "Sr", "Sr", "Sr", "Sr", "Sr"], "cell": [[5.842, 0.0, 0.0], [0.0, 5.842, 0.0], [0.0, 0.0, 49.137802]], "positions": [[1.170751, 1.876419, 48.844489], [1.094545, 1.835218, 7.670144], [1.097136, 1.817743, 15.933686], [4.037148, 1.118201, 8.796321], [4.00414, 1.092956, 17.051173], [1.898531, 4.755127, 48.886658], [1.804852, 4.723799, 7.760521], [1.779604, 4.703857, 16.024222], [4.747455, 4.006782, 8.886699], [4.724113, 4.009449, 17.221254], [0.659966, 0.438084, 2.110706], [0.679926, 0.441147, 10.348026], [0.67565, 0.456493, 18.639941], [2.141153, 3.175837, 2.046215], [2.079853, 3.206175, 10.348026], [2.052628, 3.221128, 18.641845], [1.121131, 1.843227, 4.764416], [1.094545, 1.835218, 13.025909], [1.034514, 1.85731, 21.30717], [4.048742, 1.133342, 3.622312], [4.037148, 1.118201, 11.899731], [4.037811, 1.166025, 20.15303], [1.841062, 4.755979, 4.610238], [1.804852, 4.723799, 12.935532], [1.642989, 4.611555, 21.296726], [4.7668, 4.013843, 3.485398], [4.747455, 4.006782, 11.809354], [4.685294, 4.047582, 20.160594], [5.163762, 5.393992, 6.210862], [5.162074, 5.400853, 14.487237], [3.771401, 2.640262, 6.207746], [3.762147, 2.635825, 14.487237], [3.684771, 2.782236, 22.825691], [0.035213, 0.00854, 0.035712], [0.0, 0.0, 8.278421], [-0.004231, 0.004079, 16.565463], [2.921, 2.921, 8.278421], [2.902788, 2.917321, 16.568154], [-0.003616, 0.004998, 4.148736], [0.0, 0.0, 12.417632], [-0.008944, 0.030227, 20.707765], [2.946177, 2.937781, 4.138293], [2.921, 2.921, 12.417632], [2.867909, 2.916379, 20.720644], [2.954901, 5.608054, 2.06439], [2.973035, 5.560365, 10.348026], [2.978264, 5.56279, 18.631682], [5.744432, 2.632758, 1.996772], [5.75766, 2.645041, 10.348026], [5.727028, 2.664535, 18.706229], [2.864222, 0.292937, 6.204717], [2.868965, 0.281635, 14.487237], [0.089692, 3.190144, 6.21829], [0.08434, 3.196959, 14.487237], [0.118594, 3.28292, 22.718668], [1.17635, 1.728463, 24.335623], [1.305568, 1.616589, 32.605123], [1.303301, 1.619296, 40.716154], [4.140998, 1.256874, 25.147401], [4.226568, 1.304411, 33.212457], [4.222171, 1.309176, 41.323707], [4.116844, 1.330847, 0.560718], [1.552586, 4.507363, 24.397419], [1.615432, 4.537589, 32.605123], [1.611511, 4.539582, 40.719294], [4.506594, 4.231195, 25.193449], [4.536432, 4.225411, 33.212457], [4.529781, 4.230241, 41.324412], [4.634762, 4.069143, 0.556111], [0.441435, 0.109376, 26.793721], [0.420708, 0.085064, 34.937416], [0.412707, 0.09433, 43.047011], [2.48735, 2.986689, 26.800609], [2.500292, 3.006064, 34.937416], [2.493728, 3.00758, 43.055242], [1.315458, 1.611819, 29.152547], [1.305568, 1.616589, 37.26971], [1.291834, 1.637639, 45.381131], [4.238627, 1.309971, 28.546408], [4.226568, 1.304411, 36.662376], [4.214948, 1.324166, 44.777538], [1.620463, 4.537707, 29.130594], [1.615432, 4.537589, 37.26971], [1.613729, 4.556632, 45.375612], [4.536803, 4.231413, 28.538437], [4.536432, 4.225411, 36.662376], [4.5226, 4.234149, 44.759699], [5.261074, 5.506842, 22.827497], [5.432023, 5.756911, 30.870119], [5.421292, 5.756936, 38.994669], [5.374097, 5.720107, 47.076839], [3.337811, 2.841542, 30.872284], [3.341708, 2.835936, 38.994669], [3.339014, 2.827825, 47.144016], [-0.062894, 0.043797, 24.764331], [0.0, 0.0, 32.90879], [-0.003598, 0.003526, 41.026207], [2.95697, 2.94554, 24.760973], [2.921, 2.921, 32.90879], [2.916677, 2.924327, 41.024662], [2.857113, 2.951455, 0.036623], [0.006427, 0.001913, 28.836971], [0.0, 0.0, 36.966043], [-0.015759, 0.018394, 45.088336], [2.922776, 2.913748, 28.837012], [2.921, 2.921, 36.966043], [2.910681, 2.94452, 45.083802], [2.952453, 5.685138, 26.867091], [2.95362, 5.703033, 34.937416], [2.944034, 5.713974, 43.047135], [5.814588, 2.794299, 26.818549], [5.80938, 2.782033, 34.937416], [5.801445, 2.789131, 43.048784], [2.841832, 0.231698, 22.781045], [2.890731, 0.134657, 30.881687], [2.88838, 0.138967, 38.994669], [2.891859, 0.195952, 47.047749], [0.032819, 3.058398, 30.876304], [0.03262, 3.059967, 38.994669], [-0.002612, 3.103956, 47.063146]]}}, "run_times": ["r²SCAN relaxation of a strained layer in the DFT code, 4 runs (20 atoms): 28 to 242 s each on 16 vCPUs (AMD EPYC, Intel Xeon).", "r²SCAN bands and permittivity of a strained layer in the DFT code, 2 runs (20 atoms): 76 to 310 s each on 16 vCPUs (AMD EPYC, Intel Xeon).", "r²SCAN, HSE06, dielectric-dependent hybrid and spin–orbit levels of a strained layer in the DFT code, 2 runs (20 atoms): 359 to 569 s each on 16 vCPUs (Intel Xeon).", "r²SCAN relaxation of the superlattice (120 atoms): 580 s on 16 vCPUs (Intel Xeon)."]}